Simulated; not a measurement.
{"formula": "CsBi2", "space_group": "Fd-3m", "property": "relaxed structure and ground state", "method": {"name": "MS2", "program": "VASP 6.6.1", "in_general": "The crystal is relaxed with density functional theory in VASP, a plane-wave PAW code, using MS2, a meta-GGA functional, with spin. DFT starts from a learned potential's guess (PET-MAD or PET-OMat) where that lies near the starting structure, and from the starting structure too where the guess goes far. A few collinear magnetic orders are tried wherever a moment survives, and the relaxation keeps the starting symmetry unless such an order lowers it. All this is at 0 K, for perfectly ordered crystals, without zero-point energy, spin–orbit coupling, a Hubbard U or long-range dispersion forces. VASP gives the energies, forces and stresses, and our own optimiser moves the atoms and the cell, with the stress corrected for the finite cutoff. In our tests, runs on one structure settled in states up to 0.17 eV per atom apart, and volumes were up to 8% too small."}, "structure": {"origin_choice": 2, "cell": {"a": 9.651}, "sites": [["Cs", "8a", 0.125, 0.125, 0.125], ["Bi", "16d", 0.5, 0.5, 0.5]], "relaxed_in": "MS2", "starting_structure": "a calculated one from the Materials Project", "before_relaxation": {"space_group": "Fd-3m", "origin_choice": 2, "cell": {"a": 9.759}, "sites": [["Cs", "8a", 0.125, 0.125, 0.125], ["Bi", "16d", 0.5, 0.5, 0.5]]}}, "values": {"volume_Å3_per_atom": 37.46, "density_g_per_cm3": 8.14, "formation_energy_eV_per_atom": -0.341, "band_gap_eV": 0.0, "magnetic_order": "none"}, "notes_on_the_results": {"notes": ["Relaxed CsBi₂: space group Fd-3m, 6 atoms in the primitive cell, 37.46 Å³ per atom, 8.14 g/cm³", "Neighbours: Cs has 12 Bi at 4.00 Å and 4 Cs at 4.18 Å. Bi has 6 Bi at 3.41 Å and 6 Cs at 4.00 Å.", "Formation energy: −0.341 eV per atom, from bcc Cs (space group Im-3m) and rhombohedral Bi (space group R-3m).", "The final k-mesh (8×8×8) was chosen by PBEsol single points in another DFT code, our DFT code, as the coarsest of those tried that came within 3 meV per atom and 0.03 GPa of a run with 27,000 points. A metal's energy can swing from one mesh to the next, so the next finer ones needn't come as near.", "Magnetism: no moments survive from a start with parallel spins.", "Band gap (MS2): none, so it is a metal. The density of states at the Fermi level, averaged over about 0.1 eV, is 0.45 per eV per atom. It comes from the bands on a denser k-mesh, of about 3,000 points, which leaves it uncertain by about 5%."]}, "run_times": {"this_calculation": ["The learned potential PET-OMat, finite-difference Hessian to precondition DFT's relaxation, 2 runs (6 atoms): 10 to 14 s each on 4 vCPUs.", "Our DFT code, PBEsol single point, 5 runs (6 atoms): from 4 s (7×7×7 k-mesh) to 2.7 min (30×30×30 k-mesh) on 4 vCPUs (Intel Xeon), summing to 3.2 min."]}}